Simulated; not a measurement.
{"formula": "ZrSnGe2O7", "space_group": "C2", "property": "piezoelectric response", "method": {"name": "r²SCAN, from the Berry phases and stresses of strained cells, the Born charges and the vibrations at Γ, at 0 K", "program": "dft", "known_error": "In our tests of r²SCAN on three crystals like wurtzite, d₃₃ was 2 to 20% from the measured one, and a soft crystal's coefficients, or those whose electrons' and atoms' parts largely cancel, can be much further off."}, "notes": ["The values leave out spin–orbit coupling.", "The remaining notes are on the crystal's structure and ground state.", "The gap in r²SCAN is typically 20 to 30% too narrow, by our tests."], "structure": {"cell": {"a": 7.2, "b": 8.723, "c": 4.869, "beta": 100.3}, "sites": [["Zr", "2a", 0, 0, 0], ["Sn", "2a", 0, 0.4004, 0], ["Ge", "4c", 0.2196, 0.6837, 0.432], ["O", "2b", 0, 0.6179, 0.5], ["O", "4c", 0.1255, 0.1995, 0.2478], ["O", "4c", 0.1892, 0.849, 0.2248], ["O", "4c", 0.1984, 0.0336, 0.7517]], "relaxed_in": "r²SCAN", "starting_structure": "a calculated one from the Open Quantum Materials Database"}, "values": {"largest_longitudinal_e_C_per_m2": null, "largest_longitudinal_d_pC_per_N": null, "largest_shear_d_pC_per_N": null, "size_of_hydrostatic_d_pC_per_N": null, "largest_longitudinal_g_mV_m_per_N": null, "largest_thickness_coupling_k2_percent": null, "largest_shear_thickness_coupling_k2_percent": null, "largest_clamped_film_e31f_C_per_m2": null, "largest_harvesting_figure_GPa": null, "e_C_per_m2": null, "d_pC_per_N": null}, "ground_state": {"method": "r²SCAN", "program": "dft", "energy_above_hull_meV_per_atom": 94, "magnetic_order": "none"}, "notes_on_the_results": {"notes": ["No reliable coefficients were found. A vibration at Γ is imaginary, at 41i cm⁻¹, so in r²SCAN the crystal would distort, unless zero-point motion or heat holds it. The response to a strain is given only at a minimum. That vibration's kinetic energy is 50% Sn, 38% O and 11% Ge. Moving the atoms along the vibration at 41i cm⁻¹ would lower the space group to P1."]}, "run_times": {"this_property": ["r²SCAN DFPT Γ-point phonons, permittivity and Born charges with their ground state (11 atoms, 64 k-points, further k-points of its own for the field's response): 47 s on 16 vCPUs (Intel Xeon)."]}}